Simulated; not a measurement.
{"formula": "CoPO4", "space_group": "Pca2_1", "property": "orbital make-up of the electronic states", "method": {"name": "r²SCAN+U (U = 2.3 eV on Co), with Löwdin's projections of the states", "program": "our DFT code", "known_error": "In our tests on eleven compounds of Cr to Ni, VASP's U, which acts on other orbitals than our DFT code's, gave the d states 1 to 9 points more of the valence edge, in one made the lowest empty state another band's, and moved the d states' centre up by up to 0.4 eV and the anion's p down by up to 0.6 in the five where those were compared, while another choice of orbitals often changes a share by 10 to 60% of itself."}, "notes": ["Our DFT code projects the states on free atoms' orbitals, made orthogonal by Löwdin's method, and our own script averages over energy, so counts and shares are approximate.", "A shell's centre is the mean energy of the middle 80% of its filled states, over all its element's atoms, and its marks are the means around their 10% and 90% points. Its count includes its share of the bonds, so a formally empty shell has one too.", "What a shell has below the lowest energy that is counted, as in the 2s bands of N, O and F, is left out, so its count can be short.", "Energies are from the valence-band top, and states are counted down to −12 eV. A shell may have gaps between its marks, so its centre is a mean and needn't be a level. Weight in a distant band can pull a mark far out, and the centre too.", "The U lowers the filled states of the shell that it acts on and raises the empty ones, so these figures depend on its size.", "The shares of the highest filled and the lowest empty state are means over any states that are degenerate with them. Those within 0.3 eV can differ, since a flatter band nearby can outweigh that state.", "The rest of the states lies in shells that aren't named, such as most elements' outer s, or in no orbital, as between the atoms. Most metals' empty p shells aren't projected on, so their neighbours' counts and shares take in part of that weight.", "The remaining notes are on the crystal's structure and ground state.", "In our tests on oxides, the gap in r²SCAN with a U missed measured ones by 0.5 eV on average, and was about as often too wide as too narrow.", "r²SCAN+U can choose the wrong magnetic order, or give one to a crystal that really has none."], "caution": "The crystal's structure or ground state is in some doubt; see the notes after the results.", "structure": {"cell": {"a": 10.237, "b": 5.222, "c": 13.396}, "sites": [["Co", "4a", 0.032, 0.1009, 0], ["Co", "4a", 0.2126, 0.4821, 0.2484], ["P", "4a", 0.0373, 0.6028, 0.8743], ["P", "4a", 0.2178, 0.9865, 0.6267], ["O", "4a", -0.0047, 0.5612, 0.4665], ["O", "4a", -0.0034, 0.8804, 0.8961], ["O", "4a", 0.0367, 0.4887, 0.281], ["O", "4a", 0.0706, 1.0071, 0.6052], ["O", "4a", 0.1847, 0.5886, 0.8542], ["O", "4a", 0.2072, 0.0815, 0.0348], ["O", "4a", 0.2513, 0.1438, 0.2206], ["O", "4a", 0.2531, 0.7045, 0.6457]], "relaxed_in": "r²SCAN+U (U = 2.3 eV on Co)", "starting_structure": "a calculated one from the Materials Project"}, "values": {"filled_shells": {"Co 3d": {"electrons_per_atom": 6.8, "centre_eV": -4.3, "lower_mark_eV": -7.1, "upper_mark_eV": -0.8}, "P 3p": {"electrons_per_atom": 1.0, "centre_eV": -5.01, "lower_mark_eV": -6.8, "upper_mark_eV": -2.3}, "O 2p": {"electrons_per_atom": 5.1, "centre_eV": -2.82, "lower_mark_eV": -6.8, "upper_mark_eV": -0.4}}, "shares_within_0.3_eV_of_the_valence_band_top_percent": {"O 2p": 77, "Co 3d": 21, "the rest": 2}, "shares_within_0.3_eV_of_the_conduction_band_bottom_percent": {"Co 3d": 74, "O 2p": 23, "P 3p": 1, "the rest": 1}, "shares_of_the_highest_filled_state_percent": {"O 2p": 84, "Co 3d": 15, "the rest": 1}, "shares_of_the_lowest_empty_state_percent": {"Co 3d": 77, "O 2p": 20, "P 3p": 2, "the rest": 1}}, "ground_state": {"method": "r²SCAN+U", "program": "our DFT code", "energy_above_hull_meV_per_atom": 69, "magnetic_order": "ferrimagnetic"}, "notes_on_the_results": {"notes": ["The remaining notes are on the crystal's structure and ground state.", "Another structure of this formula, one from the Materials Project in space group Cmcm, lies 54 meV per atom below the crystal.", "Another structure of this formula, one from the Materials Project in space group Pnma, lies 47 meV per atom below the crystal.", "Its opposed Co moments are equal, as in an antiferromagnet, and it counts as ferrimagnetic only because no symmetry relates their sites.", "The electrons with a U may settle in several states, and this is the lowest that a search found in this cell."]}, "run_times": {"this_property": ["Our DFT code, r²SCAN+U single point with density of states (48 atoms, 45 k-points, 330-point k-mesh for the density of states, spin-polarised): 11 min on 16 vCPUs (Intel Xeon)."]}}